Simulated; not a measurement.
{"formula": "CuAu2Zn8", "space_group": "C2/m", "property": "orbital make-up of the electronic states", "method": {"name": "r²SCAN, with Löwdin's projections of the states", "program": "our DFT code", "known_error": "In our tests on 61 crystals, our DFT code and VASP agreed within 0.05 eV on a centre and 1 point on a share nine times in ten, but another choice of orbitals often changes a share by 10 to 60% of itself, and typically moves a centre by 0.1 eV, or by 0.3 for an early metal's d and 0.7 for a metal's p."}, "notes": ["Our DFT code projects the states on free atoms' orbitals, made orthogonal by Löwdin's method, and our own script averages over energy, so counts and shares are approximate.", "A shell's centre is the mean energy of the middle 80% of its filled states, over all its element's atoms, and its marks are the means around their 10% and 90% points. Its count includes its share of the bonds, so a formally empty shell has one too.", "In our tests against measurement (in arXiv:1505.05245 and arXiv:2007.11150), r²SCAN put the d states of Zn and Cd 1.6 to 3.2 eV too high.", "Energies are from the Fermi level, and states are counted down to −12 eV, or −17 for Zn 3d. A shell may have gaps between its marks, so its centre is a mean and needn't be a level. Weight in a distant band can pull a mark far out, and the centre too.", "Densities of states are of both spins, and are converged to about 5%, except beside narrow peaks and in dips. Those at the Fermi level are averaged over about 0.1 eV, so beside a steep edge they take in its tail.", "These states are calculated without spin–orbit coupling, which would split Au 5d."], "caution": "Some of these results are doubtful; see the notes after them.", "structure": {"cell": {"a": 17.079, "b": 4.348, "c": 4.633, "beta": 104.86}, "sites": [["Cu", "2a", 0, 0, 0], ["Au", "4i", 0.3327, 0, 0.241], ["Zn", "4i", 0.0757, 0, 0.5385], ["Zn", "4i", 0.1572, 0, 0.095], ["Zn", "4i", 0.2513, 0, 0.6658], ["Zn", "4i", 0.4265, 0, 0.8313]], "relaxed_in": "r²SCAN", "starting_structure": "a calculated one from the Alexandria database"}, "values": {"filled_shells": {"Cu 3d": {"electrons_per_atom": 9.8, "centre_eV": -3.45, "lower_mark_eV": -4.2, "upper_mark_eV": -2.8}, "Au 5d": {"electrons_per_atom": 9.8, "centre_eV": -5.28, "lower_mark_eV": -7.3, "upper_mark_eV": -4.0}, "Zn 3d": {"electrons_per_atom": 10.0, "centre_eV": -7.75, "lower_mark_eV": -8.4, "upper_mark_eV": -7.0}}, "states_at_the_fermi_level_per_eV_per_atom": 0.25, "mean_states_per_eV_per_atom_in_ranges_from_the_fermi_level": {"−1.5 to 0 eV": 0.29, "−0.3 to 0 eV": 0.27, "0 to 0.3 eV": 0.24, "0 to 1.5 eV": 0.23}, "shares_at_the_fermi_level_percent": {"Au 5d": 4, "Cu 3d": 2, "Zn 3d": 2, "the rest": 92}, "states_at_the_fermi_level_per_eV_per_atom_of_its_element": {"Cu 3d": 0.068, "Au 5d": 0.055, "Zn 3d": 0.005}}, "ground_state": {"method": "r²SCAN", "program": "our DFT code", "energy_above_hull_meV_per_atom": 51, "magnetic_order": "none"}, "notes_on_the_results": {"notes": ["Within 1.5 eV of the Fermi level the density of states, per eV and atom and averaged over about 0.1 eV, is highest (0.31) at −1.35 eV. Within 1.5 eV of the Fermi level it is lowest (0.18) at the upper end of that range.", "The rest of the states lies in shells that aren't named, such as most elements' outer s, or in no orbital, as between the atoms. At the Fermi level it is so large that the named shells are a poor description. Most metals' empty p shells aren't projected on, so their neighbours' counts and shares take in part of that weight.", "The remaining notes are on the crystal's structure and ground state.", "The crystal's relaxation moved far from the starting structure."]}, "run_times": {"this_property": ["Our DFT code, r²SCAN single point with density of states (11 atoms, 648 k-points, 3,840-point k-mesh for the density of states): 89 s on 16 vCPUs (AMD EPYC)."]}}